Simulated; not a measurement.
{"formula": "Pt5Ag2ZnB2", "space_group": "P4/mbm", "property": "orbital make-up of the electronic states", "method": {"name": "r²SCAN, with Löwdin's projections of the states", "program": "our DFT code", "known_error": "In our tests on 61 crystals, our DFT code and VASP agreed within 0.05 eV on a centre and 1 point on a share nine times in ten, but another choice of orbitals often changes a share by 10 to 60% of itself, and typically moves a centre by 0.1 eV, or by 0.3 for an early metal's d and 0.7 for a metal's p."}, "notes": ["Our DFT code projects the states on free atoms' orbitals, made orthogonal by Löwdin's method, and our own script averages over energy, so counts and shares are approximate.", "A shell's centre is the mean energy of the middle 80% of its filled states, over all its element's atoms, and its marks are the means around their 10% and 90% points. Its count includes its share of the bonds, so a formally empty shell has one too.", "In our tests against measurement (in arXiv:1505.05245 and arXiv:2007.11150), r²SCAN put the d states of Zn and Cd 1.6 to 3.2 eV too high.", "Energies are from the Fermi level, and states are counted down to −12 eV, or −17 for Zn 3d and B 2p. A shell may have gaps between its marks, so its centre is a mean and needn't be a level. Weight in a distant band can pull a mark far out, and the centre too.", "Densities of states are of both spins, and are converged to about 5%, except beside narrow peaks and in dips. Those at the Fermi level are averaged over about 0.1 eV, so beside a steep edge they take in its tail.", "The rest of the states lies in shells that aren't named, such as most elements' outer s, or in no orbital, as between the atoms. Most metals' empty p shells aren't projected on, so their neighbours' counts and shares take in part of that weight.", "These states are calculated without spin–orbit coupling, which would split Pt 5d."], "values": {"filled_shells": {"Pt 5d": {"electrons_per_atom": 9.0, "centre_eV": -3.74, "lower_mark_eV": -6.7, "upper_mark_eV": -1.5}, "Ag 4d": {"electrons_per_atom": 9.8, "centre_eV": -4.46, "lower_mark_eV": -6.0, "upper_mark_eV": -2.4}, "Zn 3d": {"electrons_per_atom": 10.0, "centre_eV": -7.43, "lower_mark_eV": -7.8, "upper_mark_eV": -6.4}, "B 2p": {"electrons_per_atom": 2.5, "centre_eV": -5.6, "lower_mark_eV": -8.3, "upper_mark_eV": -1.4}}, "states_at_the_fermi_level_per_eV_per_atom": 0.27, "mean_states_per_eV_per_atom_in_ranges_from_the_fermi_level": {"−1.5 to 0 eV": 0.37, "−0.3 to 0 eV": 0.26, "0 to 0.3 eV": 0.26, "0 to 1.5 eV": 0.26}, "shares_at_the_fermi_level_percent": {"Pt 5d": 44, "B 2p": 20, "Ag 4d": 4, "the rest": 32}, "states_at_the_fermi_level_per_eV_per_atom_of_its_element": {"Pt 5d": 0.24, "Ag 4d": 0.059, "Zn 3d": 0.011, "B 2p": 0.27}}, "structure": {"cell": {"a": 9.928, "c": 2.803}, "sites": [["Pt", "2c", 0, 0.5, 0.5], ["Pt", "8j", 0.0527, 0.2214, 0.5], ["Ag", "4g", 0.188, 0.688, 0], ["Zn", "2a", 0, 0, 0], ["B", "4g", 0.3702, 0.8702, 0]], "relaxed_in": "r²SCAN", "starting_structure": "a calculated one from the Alexandria database"}, "ground_state": {"method": "r²SCAN", "program": "our DFT code", "energy_above_hull_meV_per_atom": 52, "magnetic_order": "none"}, "notes_on_the_results": {"notes": ["Within 1.5 eV of the Fermi level the density of states, per eV and atom and averaged over about 0.1 eV, is highest (1.01) at the lower end of that range. Within 1.5 eV of the Fermi level it is lowest (0.18) at +0.60 eV."]}, "run_times": {"this_property": ["Our DFT code, r²SCAN single point with density of states (20 atoms, 208 k-points, 1,127-point k-mesh for the density of states): 92 s on 16 vCPUs (Intel Xeon)."]}}